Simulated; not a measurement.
{"series": "Loss of a proton from La(III) with 1 × L, at a net charge of +1", "what_changes": "the ligand L", "about": "These values are gathered from the members' own records, and the series may have further members that aren't given here. A pair of members is compared in the methods that have both. The methods disagree on it if two put it in opposite orders, each by more than any stated margin, and it's otherwise too close to tell if one is within that margin. Signs are counted likewise. A percentage is null where the mean size is within the margin. Agreement between methods doesn't show that they're right.", "quantities": [{"quantity": "pKa, with 12 outer waters", "methods_and_checks": ["Single points in def2-TZVPD and SMD water, with any CCSD(T) in a local approximation (DLPNO) and near its basis limit, on B3LYP-D4's structures and vibrations of the lowest forms that a learned potential proposed, at 25 °C. Any CCSD(T) has ωB97M-V's outer waters. All methods share their arrangements, which scatter by about 6 kJ/mol a solute, so small differences between members may be chance. Against 183 pKa values of complexes and oxoacids that were measured, or follow from measured constants, ωB97M-V's values with 12 outer waters were 1.6 powers of ten off on average (26% of their mean size), with a mean error of −0.3. The other methods' average misses were: PBE0-D3(BJ) 2.2, r²SCAN-D4 2.6, CCSD(T) 2.1 (on 81). Between like-charged cases that differ only in the ion or the ligand, the 1548 changes were off by 55% of their measured mean size, and 90% of the 1221 of a power of ten or more had the right sign. Within one oxidation state, the 563 changes were off by 80% of their measured mean size, and 85% of the 362 of a power of ten or more had the right sign. The check of ωB97M-V, whose marks were 2 powers of ten, 50% and 85%, was missed. "], "members": [{"member": "1-hydroxyethane-1,1-diphosphonate", "note": "[La(C₂H₆O₇P₂)(H₂O)₆]⁺ ⇌ [La(C₂H₅O₇P₂)(H₂O)₅] + H₂O + H⁺.", "ωB97M-V": 7.4, "PBE0-D3(BJ)": 5.4, "r²SCAN-D4": 5.4}, {"member": "L-tartrate", "note": "[La(C₄H₄O₆)(H₂O)₇]⁺ ⇌ [La(C₄H₃O₆)(H₂O)₆] + H₂O + H⁺.", "ωB97M-V": 7.3, "PBE0-D3(BJ)": 4.8, "r²SCAN-D4": 5.0}, {"member": "catecholate", "note": "[La(C₆H₄O₂)(H₂O)₆]⁺ ⇌ [La(C₆H₄O₂)(OH)(H₂O)₄] + H₂O + H⁺.", "ωB97M-V": 12.3, "PBE0-D3(BJ)": 9.6, "r²SCAN-D4": 9.5}, {"member": "citrate", "note": "[La(C₆H₆O₇)(H₂O)₇]⁺ ⇌ [La(C₆H₅O₇)(H₂O)₆] + H₂O + H⁺.", "ωB97M-V": -0.3, "PBE0-D3(BJ)": -0.7, "r²SCAN-D4": -1.7}, {"member": "malonate", "note": "[La(C₃H₂O₄)(H₂O)₈]⁺ ⇌ [La(C₃H₂O₄)(OH)(H₂O)₆] + H₂O + H⁺.", "ωB97M-V": 12.6, "PBE0-D3(BJ)": 9.6, "r²SCAN-D4": 10.3}, {"member": "oxalate", "note": "[La(C₂O₄)(H₂O)₆]⁺ ⇌ [La(C₂O₄)(OH)(H₂O)₅] + H⁺.", "ωB97M-V": 9.4, "PBE0-D3(BJ)": 7.8, "r²SCAN-D4": 6.8}, {"member": "sulfate", "note": "[La(SO₄)(H₂O)₈]⁺ ⇌ [La(SO₄)(OH)(H₂O)₆] + H₂O + H⁺.", "ωB97M-V": 8.8, "PBE0-D3(BJ)": 5.4, "r²SCAN-D4": 6.1}], "agreement": {"margin": 0.5, "all methods": {"on_each_member's_sign": {"agree": 6, "disagree": 0, "too_close_to_tell": 1}, "on_each_pair's_order": {"agree": 18, "disagree": 0, "too_close_to_tell": 3}}, "PBE0-D3(BJ) against ωB97M-V": {"on_each_member's_sign": {"agree": 6, "disagree": 0, "too_close_to_tell": 1}, "on_each_pair's_order": {"agree": 18, "disagree": 0, "too_close_to_tell": 3}, "mean_difference": -2.23, "mean_absolute_difference_as_percent_of_the_mean_size": 26.9, "mean_absolute_difference_in_changes_between_members_as_percent_of_their_mean_size": 24.7}, "r²SCAN-D4 against ωB97M-V": {"on_each_member's_sign": {"agree": 6, "disagree": 0, "too_close_to_tell": 1}, "on_each_pair's_order": {"agree": 19, "disagree": 0, "too_close_to_tell": 2}, "mean_difference": -2.3, "mean_absolute_difference_as_percent_of_the_mean_size": 27.7, "mean_absolute_difference_in_changes_between_members_as_percent_of_their_mean_size": 11.6}}}, {"quantity": "pKa, with no outer waters", "methods_and_checks": ["Single points in def2-TZVPD and SMD water, with any CCSD(T) in a local approximation (DLPNO) and near its basis limit, on B3LYP-D4's structures and vibrations of the lowest forms that a learned potential proposed, at 25 °C. Each species' form was chosen by ωB97M-V, allowing for outer waters, and so needn't be its lowest without them, or in another method. Against 184 pKa values of complexes and oxoacids that were measured, or follow from measured constants, ωB97M-V's values with no outer waters were 3.7 powers of ten off on average (61% of their mean size), with a mean error of −1.6. The other methods' average misses were: PBE0-D3(BJ) 3.7, r²SCAN-D4 3.6, LC-ωPBE-D3(BJ) 3.8, CCSD(T) 4.3 (on 98). Between like-charged cases that differ only in the ion or the ligand, the 1583 changes were off by 91% of their measured mean size, and 87% of the 1256 of a power of ten or more had the right sign. Within one oxidation state, the 564 changes were off by 118% of their measured mean size, and 85% of the 363 of a power of ten or more had the right sign. The check of ωB97M-V, whose marks were 2 powers of ten, 50% and 85%, was missed. "], "members": [{"member": "1-hydroxyethane-1,1-diphosphonate", "note": "[La(C₂H₆O₇P₂)(H₂O)₆]⁺ ⇌ [La(C₂H₅O₇P₂)(H₂O)₅] + H₂O + H⁺.", "ωB97M-V": 4.7, "PBE0-D3(BJ)": 7.2, "r²SCAN-D4": 6.1, "LC-ωPBE-D3(BJ)": 7.0}, {"member": "L-tartrate", "note": "[La(C₄H₄O₆)(H₂O)₇]⁺ ⇌ [La(C₄H₃O₆)(H₂O)₆] + H₂O + H⁺.", "ωB97M-V": 9.8, "PBE0-D3(BJ)": 11.8, "r²SCAN-D4": 11.2, "LC-ωPBE-D3(BJ)": 11.5}, {"member": "catecholate", "note": "[La(C₆H₄O₂)(H₂O)₇]⁺ ⇌ [La(C₆H₄O₂)(OH)(H₂O)₄] + 2 H₂O + H⁺.", "ωB97M-V": 11.7, "PBE0-D3(BJ)": 13.4, "r²SCAN-D4": 13.6, "LC-ωPBE-D3(BJ)": 13.4}, {"member": "citrate", "note": "[La(C₆H₆O₇)(H₂O)₇]⁺ ⇌ [La(C₆H₅O₇)(H₂O)₆] + H₂O + H⁺.", "ωB97M-V": 0.5, "PBE0-D3(BJ)": 3.8, "r²SCAN-D4": 2.5, "LC-ωPBE-D3(BJ)": 3.2}, {"member": "malonate", "note": "[La(C₃H₂O₄)(H₂O)₈]⁺ ⇌ [La(C₃H₂O₄)(OH)(H₂O)₆] + H₂O + H⁺.", "ωB97M-V": 10.9, "PBE0-D3(BJ)": 12.0, "r²SCAN-D4": 11.6, "LC-ωPBE-D3(BJ)": 12.8}, {"member": "oxalate", "note": "[La(C₂O₄)(H₂O)₇]⁺ ⇌ [La(C₂O₄)(OH)(H₂O)₅] + H₂O + H⁺.", "ωB97M-V": 13.1, "PBE0-D3(BJ)": 14.1, "r²SCAN-D4": 14.0, "LC-ωPBE-D3(BJ)": 14.8}, {"member": "sulfate", "note": "[La(SO₄)(H₂O)₈]⁺ ⇌ [La(SO₄)(OH)(H₂O)₆] + H₂O + H⁺.", "ωB97M-V": 11.1, "PBE0-D3(BJ)": 13.0, "r²SCAN-D4": 12.0, "LC-ωPBE-D3(BJ)": 13.3}], "agreement": {"margin": 0.5, "all methods": {"on_each_member's_sign": {"agree": 6, "disagree": 0, "too_close_to_tell": 1}, "on_each_pair's_order": {"agree": 17, "disagree": 0, "too_close_to_tell": 4}}, "PBE0-D3(BJ) against ωB97M-V": {"on_each_member's_sign": {"agree": 6, "disagree": 0, "too_close_to_tell": 1}, "on_each_pair's_order": {"agree": 18, "disagree": 0, "too_close_to_tell": 3}, "mean_difference": 1.93, "mean_absolute_difference_as_percent_of_the_mean_size": 21.8, "mean_absolute_difference_in_changes_between_members_as_percent_of_their_mean_size": 18.8}, "r²SCAN-D4 against ωB97M-V": {"on_each_member's_sign": {"agree": 6, "disagree": 0, "too_close_to_tell": 1}, "on_each_pair's_order": {"agree": 18, "disagree": 0, "too_close_to_tell": 3}, "mean_difference": 1.31, "mean_absolute_difference_as_percent_of_the_mean_size": 14.9, "mean_absolute_difference_in_changes_between_members_as_percent_of_their_mean_size": 12.1}, "LC-ωPBE-D3(BJ) against ωB97M-V": {"on_each_member's_sign": {"agree": 6, "disagree": 0, "too_close_to_tell": 1}, "on_each_pair's_order": {"agree": 19, "disagree": 0, "too_close_to_tell": 2}, "mean_difference": 2.03, "mean_absolute_difference_as_percent_of_the_mean_size": 23.0, "mean_absolute_difference_in_changes_between_members_as_percent_of_their_mean_size": 8.9}}}]}